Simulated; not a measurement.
{"formula": "Ca2YTaO6", "space_group": "I4/m", "property": "relaxed structure and formation energy", "method": {"name": "r²SCAN", "program": "dft", "known_error": "On oxides and halides in our tests, it missed measured formation enthalpies by 0.07 eV per atom and volumes by 1% on average. Its competing phases and elements may have used any of our builds. Put on one zero, their energies agreed within 0.13 meV per atom in nine of ten, but about one magnetic run in fifty ended in another state."}, "notes": ["A learned potential took the relaxation's first steps, and DFT finished it. No distortion of lower symmetry was looked for, except any that an order of spins or orbitals brings, so the crystal may be unstable against one.", "The values with spin–orbit coupling rest on a further run, with no atom moved. All the others leave it out.", "The hull is built from a list of measured and predicted phases of these elements, in the same method. Most of those were relaxed by a learned potential and then loosely by DFT, which in a few left the potential's cell as it was.", "In our tests the cohesive energies of 22 transition metals missed by 0.4 eV per atom on average, and a compound carries its elements' errors in proportion.", "A label such as O1 counts that element's sites, in the structure's order.", "The formation energy is relative to fcc Ca, hcp Y (ferromagnetic in r²SCAN, unlike the real metal; the moments lower that metal by about 40 meV per Y atom), bcc Ta and O₂ molecules.", "In a wide-gap oxide of Ti, V, Nb, Ta, Mo or W, the gap in r²SCAN is typically 0 to 15% below the measured edge of absorption, by our tests."], "structure": {"cell": {"a": 5.686, "c": 8.28}, "sites": [["Ca", "4d", 0, 0.5, 0.25], ["Y", "2a", 0, 0, 0], ["Ta", "2b", 0, 0, 0.5], ["O", "4e", 0, 0, 0.2621], ["O", "8h", 0.1865, 0.3451, 0]], "relaxed_in": "r²SCAN", "before_relaxation": {"source": "a calculated one from the Alexandria database", "space_group": "I4/m", "cell": {"a": 5.743, "c": 8.347}, "sites": [["Ca", "4d", 0, 0.5, 0.25], ["Y", "2a", 0, 0, 0], ["Ta", "2b", 0, 0, 0.5], ["O", "4e", 0, 0, 0.2622], ["O", "8h", 0.1864, 0.3452, 0]]}}, "values": {"formation_energy_eV_per_atom": -3.386, "energy_above_hull_meV_per_atom": 89, "cohesive_energy_eV_per_atom": 6.71, "band_gap_eV": 4.37, "gap_is_direct": false, "least_direct_gap_eV": 4.41, "density_g_per_cm3": 5.53, "volume_Å3_per_atom": 13.39, "magnetic_order": "none", "formation_energy_with_spin_orbit_eV_per_atom": -3.385, "band_gap_with_spin_orbit_eV": 4.28, "least_direct_gap_with_spin_orbit_eV": 4.29, "dimensions_of_bonding": 3, "is_polar": false, "nearest_neighbours_Å": {"Ta–O": 1.97, "Y–O": 2.17, "Ca–O": 2.49}, "neighbours": {"Ca": "8 O (4 at 2.49 and 4 at 2.84 Å) [4 more O at 3.36 Å]", "Y": "6 O (2 at 2.17 and 4 at 2.23 Å) [YO₆ octahedron]", "Ta": "6 O (2 at 1.97 and 4 at 1.99 Å) [TaO₆ octahedron]", "O1": "1 Ta at 1.97 Å, 1 Y at 2.17 Å and 4 Ca at 2.84 Å", "O2": "1 Ta at 1.99 Å, 1 Y at 2.23 Å and 2 Ca at 2.49 Å"}, "shortest_distances_of_other_pairs_Å": {"Ca–Y": 3.52, "Ca–Ta": 3.52}, "lowest_mixture_of_other_formulas": [{"formula": "Ca4Ta2O9", "space_group": "P2_1/c", "share_of_atoms": 0.75, "formation_energy_eV_per_atom": -3.342, "structure_is_from": "the Materials Project"}, {"formula": "Y2O3", "space_group": "Ia-3", "share_of_atoms": 0.25, "formation_energy_eV_per_atom": -3.871, "structure_is_from": "the Materials Project"}], "energy_above_that_mixture_meV_per_atom": 89}, "notes_on_the_results": {"notes": ["Through its 8 O, Ca shares edges with 6 Ca, 4 Y and 4 Ta, and corners with 4 Ca. Through its 6 O, Y shares edges with 8 Ca, and corners with 6 Ta. Through its 6 O, Ta shares edges with 8 Ca, and corners with 6 Y.", "Another structure of this formula, one from Alexandria in space group P2_1/c, lies 86 meV per atom below the crystal. That structure has a formation energy of −3.472 eV per atom and 13.1 Å³ per atom, and is listed with 20 atoms in its primitive cell. On its own mesh of k-points, that structure's gap is 4.6 eV in r²SCAN.", "No moments survive from a start with parallel spins.", "The band gap is indirect, from a point near k = (0.12, 0.4, 0.25) to Γ. The least direct gap lies at Γ. Here k is in the reciprocal axes of the conventional cell."]}, "run_times": {"relaxation_and_ground_state": ["The learned potential PET-MAD, first guess at the structure, which DFT may not use (10 atoms): 14 s on 4 vCPUs (Intel Xeon).", "r²SCAN single point, 3 runs (10 atoms): from 6 s (4×4×4 k-mesh) to 11 s (300 k-points) on 4 vCPUs (Intel Xeon), summing to 26 s.", "r²SCAN relaxation (10 atoms, 4×4×4 k-mesh, 5 steps): 8 s on 4 vCPUs (Intel Xeon).", "r²SCAN single point with band energies, 4 runs (10 atoms, 4×4×4 k-mesh): from 7 s (bands at 15 k-points) to 13 s (bands at 80 k-points) on 4 vCPUs (Intel Xeon), summing to 42 s.", "r²SCAN+SOC single point with band energies (10 atoms, 4×4×4 k-mesh, bands at 10 k-points): 16 s on 4 vCPUs (Intel Xeon).", "Together these used 7.1 vCPU-minutes."]}}